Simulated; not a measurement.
{"formula": "AuSO4", "space_group": "P-1", "property": "effective masses", "method": {"name": "r²SCAN+rVV10 without spin–orbit coupling or phonons, as the bare bands' conductivity masses, averaged over each edge's carriers at 300 K", "program": "The DFT code and BoltzTraP2 26.3.1"}, "notes": ["A carrier's mass is the harmonic mean over directions.", "The distance to the next band is the least at one k-point, among the states within 0.1 eV of the edge.", "Spin–orbit coupling on its heavy atoms can change the masses markedly.", "Values are capped at 50 mₑ. A heavier mass is only rough, and the interpolation's noise can make it far too light.", "Coordinates of k are in the reciprocal axes of the conventional cell."], "caution": "Some of these results are doubtful; see the notes after them.", "values": {"electron_mass_mₑ": 6.3, "electron_masses_by_direction_mₑ": {"at 6° from the normal to the bc plane": 2.4, "at 7° from c": 21, "at 19° from the normal to the ac plane": "over 50"}, "electron_mass_within_layers_mₑ": 5.5, "electron_density_of_states_mass_mₑ": 17, "effective_density_of_conduction_states_at_300_K_per_cm3": 1.7e+21, "conduction_bottom_at": "near k = (−0.33, 0.3, 0.25)", "distance_to_the_next_conduction_band_eV": 2.71, "hole_mass_mₑ": 2.9, "hole_masses_by_direction_mₑ": {"at 17° from the normal to the bc plane": 1.2, "at 15° from b": 6.5, "at 4° from the normal to the ab plane": 21}, "hole_mass_within_layers_mₑ": 3.0, "hole_density_of_states_mass_mₑ": 5.0, "effective_density_of_valence_states_at_300_K_per_cm3": 2.8e+20, "valence_top_at": "zone-boundary point k = (0.5, 0, 0.5)", "distance_to_the_next_valence_band_eV": 0.69}, "structure": {"cell": {"a": 4.756, "b": 4.938, "c": 8.266, "alpha": 72.98, "beta": 73.05, "gamma": 68.97}, "sites": [["Au", "1a", 0, 0, 0], ["Au", "1h", 0.5, 0.5, 0.5], ["S", "2i", 0.1636, 0.4146, 0.2627], ["O", "2i", 0.1271, 0.736, 0.2266], ["O", "2i", 0.1486, 0.6412, 0.6918], ["O", "2i", 0.2821, 0.2832, 0.431], ["O", "2i", 0.3495, 0.2614, 0.1277]], "relaxed_in": "r²SCAN+rVV10", "starting_structure": "a calculated one from the Alexandria database"}, "ground_state": {"method": "r²SCAN+rVV10", "program": "dft", "energy_above_hull_meV_per_atom": 61, "magnetic_order": "none"}, "notes_on_the_results": {"notes": ["Electrons, whose edge lies at a point near k = (−0.33, 0.3, 0.25): 2.43 mₑ at 6° from the normal to the bc plane, 20.6 at 7° from c and 53 at 19° from the normal to the ac plane, with a harmonic mean of 6.26. Within the layers the mass runs from 3.08 mₑ at 7° from a to 26.4 at 3° from [01−1], with a harmonic mean of 5.51. Their density-of-states mass, with all bands and valleys, is 16.6 mₑ. At the edge's own wavevector, the next band lies 4.11 eV higher. Among the states within 0.1 eV of the edge, that vertical distance falls to about 2.71 eV.", "HSE06 puts the conduction bottom at zone-boundary point k = (0.5, 0, 0), so the electrons' masses may differ from these.", "HSE06 puts the valence top at zone-boundary point k = (0.5, 0, 0), so the holes' masses may differ from these.", "The gap of these bands, 0.48 eV, is well under HSE06's with spin–orbit coupling, 1.09, so their edges may be other states than the real ones, or have other shapes.", "The remaining notes are on the crystal's structure and ground state.", "The crystal lies 61 meV per atom above another structure of this formula, a measured one (COD 1510264) in space group Pbca.", "In r²SCAN+rVV10, a gap as narrow as this crystal's is often half the real one, or less."], "on_the_method": {"known_error": "We have no test on bands as narrow as its electrons', whose masses depend strongly on the functional, and whose real carriers often hop as small polarons."}}, "run_times": {"this_property": ["r²SCAN+rVV10 single point with band energies, 6 runs (12 atoms, 144 k-points): from 7 s (bands at 1 k-point) to 14 s (bands at 267 k-points) on 16 vCPUs (AMD EPYC), summing to 69 s.", "BoltzTraP2, band interpolation and Boltzmann transport (12 atoms, 2 bands, 709 irreducible k-points): 13 s on 4 vCPUs (AMD EPYC).", "Together these used 19 vCPU-minutes."]}}